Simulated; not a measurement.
{"formula": "RhIr6Pt", "space_group": "P4/mmm", "property": "electric field gradients and quadrupole couplings", "method": {"name": "r²SCAN", "program": "dft", "known_error": "These runs use's own PAW data, which differ from the ground state's."}, "notes": ["The gradients are for atoms at rest. Vzz is the tensor's principal value of largest size. A coupling is the size of eQVzz/h, for the isotope's tabulated quadrupole moment Q (Stone, IAEA, INDC(NDS)-0833, 2021). A site's number counts its element's sites in the structure's order.", "Spin–orbit coupling is left out, which can move the gradients at and beside Ir and Pt. In our tests it moved some heavy elements' by next to nothing, and Bi's in Bi₂Se₃ by over half.", "We haven't compared a gradient at Pt with measurement, so the known error doesn't cover it."], "caution": "Some of these results are doubtful; see the notes after them.", "values": {"sites": {"Rh": {"Vzz_1e21_V_per_m2": -0.59, "asymmetry": 0.0}, "Ir1": {"Vzz_1e21_V_per_m2": -4.02, "asymmetry": 0.0, "Vzz_axis": "along c", "isotope": "191Ir", "quadrupole_coupling_size_MHz": 79.4, "highest_NQR_line_MHz": 39.7}, "Ir2": {"Vzz_1e21_V_per_m2": -1.11, "asymmetry": 0.0, "Vzz_axis": "along c", "isotope": "191Ir", "quadrupole_coupling_size_MHz": 21.9, "highest_NQR_line_MHz": 10.9}, "Ir3": {"Vzz_1e21_V_per_m2": -2.52, "asymmetry": 0.06, "Vzz_axis": "at right angles to c", "isotope": "191Ir", "quadrupole_coupling_size_MHz": 49.7, "highest_NQR_line_MHz": 24.9}, "Pt": {"Vzz_1e21_V_per_m2": 0.7, "asymmetry": 0.0}}}, "structure": {"cell": {"a": 3.849, "c": 7.702}, "sites": [["Rh", "1a", 0, 0, 0], ["Ir", "1c", 0.5, 0.5, 0], ["Ir", "1d", 0.5, 0.5, 0.5], ["Ir", "4i", 0, 0.5, 0.2462], ["Pt", "1b", 0, 0, 0.5]], "relaxed_in": "r²SCAN", "starting_structure": "a calculated one from the Alexandria database"}, "ground_state": {"method": "r²SCAN", "program": "dft", "energy_above_hull_meV_per_atom": 54, "magnetic_order": "none"}, "notes_on_the_results": {"notes": ["At Ir1, a coarser mesh of k-points changes the gradient by 6%.", "At Ir2, a coarser mesh of k-points changes the gradient by 14%.", "By Löwdin's projections in the DFT code, Ir1's d orbitals hold 7.84 electrons, and dxy + dx²−y² − (dxz + dyz)/2 − dz² is +0.02, with z along the axis of Vzz; Ir2's d orbitals hold 7.90 electrons, and dxy + dx²−y² − (dxz + dyz)/2 − dz² is +0.02, with z along the axis of Vzz; Ir3's d orbitals hold 7.87 electrons, and dxy + dx²−y² − (dxz + dyz)/2 − dz² is +0.02, with z along the axis of Vzz. These counts move charge from anions to cations, so they compare only between sites with like neighbours, and to about 0.03 electron. A positive imbalance makes Vzz more positive, but uneven p orbitals, which aren't counted, often outweigh it.", "The gradient at Pt is what is left of large parts that cancel.", "The gradient at Ir1, Ir2 and Ir3 is less sure than the known error says.", "At Rh and Pt, a coarser mesh of k-points may change the gradient by up to a quarter, or by 0.04 × 10²¹ V/m² where it is small."]}, "run_times": {"this_property": ["r²SCAN single point with electric field gradients (8 atoms, 3,388 k-points): 99 s on 4 vCPUs (Intel Xeon).", "r²SCAN single point with electric field gradients on a coarser k-mesh as a check (8 atoms, 1,620 k-points): 28 s on 4 vCPUs (Intel Xeon).", "r²SCAN single point (8 atoms, 810 k-points): 34 s on 4 vCPUs (Intel Xeon).", "Together these used 11 vCPU-minutes."]}}